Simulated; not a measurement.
{"property": "migration barrier of a dopant or an impurity", "host": "ZnSe", "host_structure": "zinc-blende", "guest": "Ni", "defect": "interstitial Ni", "charge": 1, "unpaired_electrons": 1, "choice_of_charge": "A rough first look in r²SCAN tried the charges +2, +1 and 0. This one was taken as the lowest of those over part of the gap. It needn't be the stable one at a given Fermi level.", "definition": "The highest point of the lowest path that was found on which the guest can travel without end in at least one direction, counted from the defect's lowest form (a form is a relaxed local minimum), at a fixed charge and spin. As for diffusion in equilibrium, the path needn't pass through that form, though a guest that starts there has to get out of it first. The guest may take a host atom's site while that atom stays beside it (within 3.3 Å for the lowest form, unless the path has a lower one, and about 4.7 Å on the way, or 0.3 Å more in the larger cell). It leaves out the energy to form the defect, and any trapping at others.", "method": "Plane-wave PAW DFT in our DFT code, on the host's r²SCAN lattice, with the supercell fixed and all atoms free. Forms were relaxed from many starts and joined by climbing-image elastic bands, in r²SCAN at 420 eV, in 64 sites with 2×2×2 k-points. The search then went on from its low forms and hops in 128 sites with one mean-value k-point. In all it took 67 relaxations and 28 bands in r²SCAN. r²SCAN's barrier is from single points on the deciding structures, at 520 eV with 2×2×2 k-points. HSE06's adds to each of those the change from r²SCAN to HSE06 in the 64-site cell, where both relaxed the forms and the bands. HSE06 had no search of its own. The number of unpaired electrons was held, and a path on which it changes could be lower. A charged cell has a uniform background, and no correction, which would nearly cancel in a barrier. There is no zero-point, thermal, spin–orbit or added dispersion term.", "known_errors": "Against measured barriers of interstitials, r²SCAN missed 13 in covalent semiconductors, mostly silicon, by 0.11 eV on average (at worst 0.75 too low); 5 of H, Li and He in TiO₂, SnO₂ and In₂O₃ by 0.42 eV on average (at worst 1.15 too low); and 10 loosely measured ones, most in nitrides, by 0.43 eV on average (at worst 1.15 too low). HSE06 did about as well. None was of a halogen or in HfO₂, ZrO₂ or Al₂O₃, and a measured barrier can include trapping or be along a harder direction. The search can miss a lower form or path. A second one, with other random starts and twice the effort, moved 3 of 97 barriers by over 0.1 eV. VASP, on the same structures, came within 0.02 eV of 18 r²SCAN barriers of closed-shell defects in hosts with a gap, on average, and 0.11 at worst.", "doubts": ["Some of these results are doubtful; see the notes after them."], "migration_barrier_eV": {"r2SCAN": 0.14, "HSE06": null}, "r2SCAN_barrier_is_for_travel": "in all three dimensions", "why_null": {"HSE06": "The runs for its lowest form or its highest saddle gave no result."}, "directions": {"about": "These are r²SCAN's as relaxed, and those by extent count from form A. Directions and planes are in the conventional cell, and stand for their equivalents, which together may span more dimensions than one path does. All but the lowest had a lighter search, and so are upper bounds.", "r2SCAN_barriers_by_extent_of_travel_eV": {"in all three dimensions": 0.14}}, "path": {"about": "Structures and energies here are r²SCAN's as relaxed, before the final single points, and energies count from form A. A letter stands for all of a form's copies by symmetry, and a hop may be taken either way. Up to five of the lowest forms are listed, with those on the path. Other atoms than those named may lie well off their sites.", "forms": {"A": {"r2SCAN_energy_eV": 0.0, "is": "Ni between the sites. Nearest to the guest are 3 Se at 2.32 to 2.39 Å and 3 Zn at 2.57 to 2.63 Å."}, "B": {"r2SCAN_energy_eV": 0.03, "is": "Ni between the sites. Nearest to the guest are 4 Se at 2.45 to 2.51 Å and 6 Zn at 2.84 to 2.95 Å."}, "C": {"r2SCAN_energy_eV": 0.11, "is": "Ni between the sites. Nearest to the guest are 4 Zn at 2.54 to 2.64 Å and 6 Se at 2.72 to 2.96 Å."}}, "hops": [{"hop": 1, "between": ["A", "A"], "largest_moves": "Ni by 3.5 Å", "r2SCAN_energies_along_it_eV": [0.0, 0.02, 0.02, 0.02, 0.13, 0.13, 0.11, 0.11, 0.14, 0.06, 0.0], "is_the_highest": true, "its_moments_or_occupations_change_on_the_way": true}], "a_sequence_of_hops_that_repeats": [1], "at_the_highest_saddle": "Nearest to the guest are 3 Se at 2.44 to 2.46 Å and 3 Zn at 2.49 to 2.53 Å."}, "r2SCAN_as_relaxed_by_sites_in_the_supercell_eV": {"64": 0.14, "128": 0.14, "64, for the larger cell's form and saddle": 0.14}, "structures": {"about": "The cells are the host's r²SCAN ones. The atoms are those within 4.5 Å of the guest, in Å from it, as r²SCAN relaxed them. The saddle needn't lie beside the lowest form.", "space_group": "F-43m (216)", "conventional_cell_ang": [[5.666, 0.0, 0.0], [0.0, 5.666, 0.0], [0.0, 0.0, 5.666]], "supercell_ang": [[0.0, 11.332, 11.332], [11.332, 0.0, 11.332], [11.332, 11.332, 0.0]], "lowest_form": ["Ni 0.00 0.00 0.00", "Se 1.88 0.96 -0.96", "Se -1.03 -1.93 -0.95", "Se -1.03 0.95 1.93", "Zn 0.36 -0.48 -2.50", "Zn 0.36 2.50 0.48", "Zn -2.55 -0.45 0.45", "Se 1.81 -1.88 1.88", "Zn 3.28 -0.49 0.49", "Zn 0.41 -3.34 0.49", "Zn 0.41 -0.48 3.35", "Se -1.05 0.98 -3.82", "Se -1.05 3.82 -0.98", "Se -3.88 0.97 -0.97", "Zn -2.45 2.38 -2.38"], "highest_saddle": ["Ni 0.00 0.00 0.00", "Se -0.47 -2.35 -0.49", "Se -0.46 0.49 2.35", "Se 2.36 0.49 -0.49", "Zn -2.08 -0.96 0.97", "Zn 0.98 2.08 0.98", "Zn 1.04 -1.03 -2.06", "Zn -1.89 1.90 -1.87", "Se -0.46 0.48 -3.29", "Se -0.49 3.36 -0.48", "Se -3.37 0.51 -0.48", "Zn 0.96 -3.77 0.96", "Zn 3.78 -0.94 0.95", "Zn 0.96 -0.95 3.79", "Se 2.36 -2.35 2.35"]}, "notes_on_the_results": {"doubts": ["The search reached its limit of time before it had tried every likely hop, so a lower path is likelier than usual."]}, "warnings_in_any_run_including_those_set_aside": {"cutoff_below_recommended": "The cutoff of 420 eV is below the recommended 500 eV.", "barrier_in_doubt": "The path is highest at an end point, so it has no barrier, to the accuracy of force_tolerance.", "lost_moment": "An atom or the cell lost its initial magnetic moment.", "changed_spin": "The magnetic moment of an atom or the cell changed by 0.3 Bohr magnetons between two SCF runs.", "changed_orbitals": "An atom's p, d or f electrons moved to other orbitals or atoms between two SCF runs.", "neb_electronic_states": "The barrier may be based on energies from two different electronic states.", "neb_end_point": "The first end point has a residual force of 0.0517 eV/Å, so the barrier from this end point is underestimated."}, "run_times": ["a first look at one charge, with several r²SCAN relaxations side by side, in our DFT code (65 atoms): 1,931 s on 16 vCPUs (AMD EPYC).", "a stretch of the search, which is many r²SCAN relaxations and elastic bands, in our DFT code, 6 runs (65 to 129 atoms): 4,985 to 8,019 s each on 32 vCPUs (AMD EPYC).", "r²SCAN single point, in our DFT code, 2 runs (65 atoms): 87 to 125 s each on 16 vCPUs (AMD EPYC).", "r²SCAN single point, at the higher cutoff and on the finer mesh, in our DFT code, 4 runs (129 atoms): 480 to 799 s each on 16 vCPUs (AMD EPYC).", "relaxations in r²SCAN and then in HSE06, in our DFT code, 3 runs (65 atoms): 804 to 890 s each on 16 vCPUs (AMD EPYC).", "relaxations in r²SCAN and then in HSE06, in our DFT code, 2 runs (65 atoms): 911 to 1,311 s each on 32 vCPUs (AMD EPYC).", "elastic bands in r²SCAN and then in HSE06, with their ends' relaxations, in our DFT code, 2 runs (65 atoms): 6,927 to 9,527 s each on 32 vCPUs (AMD EPYC, Intel Xeon)."]}